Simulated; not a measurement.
{"formula": "CdSnCl4", "space_group": "P2/m", "property": "orbital make-up of the electronic states", "method": {"name": "r²SCAN+rVV10, with Löwdin's projections of the states", "program": "our DFT code", "known_error": "In our tests on 61 crystals, our DFT code and VASP agreed within 0.05 eV on a centre and 1 point on a share nine times in ten, but another choice of orbitals often changes a share by 10 to 60% of itself, and typically moves a centre by 0.1 eV, or by 0.3 for an early metal's d and 0.7 for a metal's p."}, "notes": ["Our DFT code projects the states on free atoms' orbitals, made orthogonal by Löwdin's method, and our own script averages over energy, so counts and shares are approximate.", "A shell's centre is the mean energy of the middle 80% of its filled states, over all its element's atoms, and its marks are the means around their 10% and 90% points. Its count includes its share of the bonds, so a formally empty shell has one too.", "In our tests against measurement (in arXiv:1505.05245 and arXiv:2007.11150), r²SCAN put the d states of Zn and Cd 1.6 to 3.2 eV too high.", "Energies are from the valence-band top, and states are counted down to −17 eV. A shell may have gaps between its marks, so its centre is a mean and needn't be a level. Weight in a distant band can pull a mark far out, and the centre too.", "The shares of the highest filled and the lowest empty state are means over any states that are degenerate with them. Those within 0.3 eV can differ, since a flatter band nearby can outweigh that state.", "The rest of the states lies in shells that aren't named, such as most elements' outer s, or in no orbital, as between the atoms. Most metals' empty p shells aren't projected on, so their neighbours' counts and shares take in part of that weight.", "These states are calculated without spin–orbit coupling, which would split Sn 5p.", "The remaining notes are on the crystal's structure and ground state.", "The gap of a halide in r²SCAN+rVV10 is typically 25 to 35% too narrow, by our tests."], "structure": {"cell": {"a": 5.785, "b": 3.96, "c": 7.096, "beta": 91.62}, "sites": [["Cd", "1a", 0, 0, 0], ["Sn", "1f", 0, 0.5, 0.5], ["Cl", "2m", 0.2616, 0, 0.3126], ["Cl", "2n", 0.2436, 0.5, 0.8544]], "relaxed_in": "r²SCAN+rVV10", "starting_structure": "a calculated one from the Alexandria database"}, "values": {"filled_shells": {"Cd 4d": {"electrons_per_atom": 10.0, "centre_eV": -7.74, "lower_mark_eV": -7.9, "upper_mark_eV": -7.3}, "Sn 5s": {"electrons_per_atom": 2.0, "centre_eV": -4.51, "lower_mark_eV": -7.2, "upper_mark_eV": -0.2}, "Sn 5p": {"electrons_per_atom": 1.3, "centre_eV": null, "lower_mark_eV": null, "upper_mark_eV": -2.6}, "Cl 3p": {"electrons_per_atom": 5.5, "centre_eV": -2.7, "lower_mark_eV": -4.5, "upper_mark_eV": -1.3}}, "shares_within_0.3_eV_of_the_valence_band_top_percent": {"Cl 3p": 66, "Sn 5s": 32, "the rest": 1}, "shares_within_0.3_eV_of_the_conduction_band_bottom_percent": {"Sn 5p": 63, "Cl 3p": 12, "the rest": 25}, "shares_of_the_highest_filled_state_percent": {"Cl 3p": 68, "Sn 5s": 31, "the rest": 1}, "shares_of_the_lowest_empty_state_percent": {"Sn 5p": 66, "Cl 3p": 10, "the rest": 24}}, "ground_state": {"method": "r²SCAN+rVV10", "program": "our DFT code", "energy_above_hull_meV_per_atom": 63, "magnetic_order": "none"}, "notes_on_the_results": {"notes": ["Part of Sn 5p lies far down, among the s bands, which pull its lower mark down to −15.0 eV, and can pull its centre too, which comes out at −5.17 eV, so neither is given as a value."]}, "run_times": {"this_property": ["Our DFT code, r²SCAN+rVV10 single point with density of states (6 atoms, 140 k-points, 1,120-point k-mesh for the density of states): 25 s on 16 vCPUs (Intel Xeon)."]}}